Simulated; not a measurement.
{"formula": "Sc4Pt5Ag", "space_group": "P4/mmm", "property": "plasma frequency and Fermi velocity", "method": {"name": "r²SCAN", "program": "The DFT code and BoltzTraP2 26.3.1", "known_error": "In our tests on 28 metals, its plasma frequencies missed the measured ones by 13% in the median and were mostly too high, most of all in the magnets Fe and FeSn, at 1.7 and 2.6 times the measured."}, "notes": ["BoltzTraP2 interpolated the bands from 735 irreducible k-points. The sums over the Fermi surface are at 300 K, without spin–orbit coupling. The plasma frequency is Drude's, unscreened. All electrons are taken to have one mean free path λ, which isn't calculated. Correlations that make electrons heavier are left out."], "structure": {"cell": {"a": 3.403, "c": 14.919}, "sites": [["Sc", "2g", 0, 0, 0.1034], ["Sc", "2g", 0, 0, 0.3116], ["Pt", "1c", 0.5, 0.5, 0], ["Pt", "2h", 0.5, 0.5, 0.202], ["Pt", "2h", 0.5, 0.5, 0.3994], ["Ag", "1b", 0, 0, 0.5]], "relaxed_in": "r²SCAN", "starting_structure": "a calculated one from the Alexandria database"}, "values": {"plasma_frequency_eV": 5.33, "rms_fermi_velocity_1e5_m_per_s": 7.24, "resistivity_times_mean_free_path_1e-16_ohm_m2": 12.9, "lowest_plasma_frequency_eV": 3.29, "highest_plasma_frequency_eV": 6.09, "resistivity_times_mean_free_path_along_best_axis_1e-16_ohm_m2": 9.91, "resistivity_times_mean_free_path_along_worst_axis_1e-16_ohm_m2": 32.2}, "ground_state": {"method": "r²SCAN", "program": "dft", "energy_above_hull_meV_per_atom": 33, "magnetic_order": "none"}, "notes_on_the_results": {"notes": ["The plasma frequency is 6.09 eV in the ab plane and 3.29 along c, with a root mean square of 5.33. On their own k-mesh, these sums have 0.36 states per eV and atom at the Fermi level.", "The resistivity times λ is 9.91 × 10⁻¹⁶ Ω m² in the ab plane and 32.2 along c, with a harmonic mean of 12.9."]}, "run_times": {"this_property": ["r²SCAN single point with band energies (10 atoms, 256 k-points, bands at 57 k-points): 18 s on 4 vCPUs (AMD EPYC).", "r²SCAN single point with band energies, 6 runs (10 atoms, 256 k-points): from 10 s (bands at 128 k-points) to 20 s (bands at 320 k-points) on 16 vCPUs (AMD EPYC), summing to 97 s.", "BoltzTraP2, band interpolation and Boltzmann transport, 4 runs (10 atoms, 8 bands): from 6 s (57 irreducible k-points) to 12 s (735 irreducible k-points) on 4 vCPUs (Intel Xeon), summing to 35 s.", "Together these used 29 vCPU-minutes."]}}